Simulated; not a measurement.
{"formula": "Sr3GeO", "space_group": "Pnma", "property": "lattice thermal conductivity", "of": {"temperature_K": 300}, "method": {"name": "the phonons' Boltzmann equation with three-phonon, four-phonon and isotope scattering, and wave-like tunnelling between branches, on forces from r²SCAN+rVV10", "program": "The DFT code, phono3py 4.13 and FourPhonon 1.3, with our own scripts for the force constants", "known_error": "In our test of r²SCAN near 300 K on 44 crystals that are bonded in three dimensions, it lay typically 13% above single crystals' measured values and 50% above polycrystals', and one in ten was off by a factor of 2."}, "notes": ["The conductivity is a mean over directions, for the perfect lattice as it is at 0 K, whether or not that survives to this temperature.", "The force constants were fitted to the forces in 70 randomly displaced supercells, with Born charges found by perturbation theory with r²SCAN.", "The strongest bonds set the cubic forces' share, which says little of a loosely held atom.", "The carriers' medians are weighted by the heat that each mode carries, and that of the free path needn't be the product of the other two. These medians follow whichever modes still carry the heat, so more scattering can raise them.", "Branches are counted from the lowest at each wavevector.", "The phonons' mesh has 405 wavevectors, and a listed mode's share of the heat is that of all its equivalent wavevectors together. The modes nearest Γ also stand for the longer waves that the mesh misses, so their shares, and those of the lowest frequencies, depend on the mesh.", "Tunnelling between branches is in the conductivity, and is left out of the shares of the heat and of the medians. Tunnelling isn't calculated again for any figure in grains, with one isotope or without four-phonon scattering.", "The grains' walls are taken to scatter every phonon.", "Wavevectors q are in the reciprocal axes of the conventional cell."], "caution": "The crystal's structure or ground state is in some doubt; see the notes after the results.", "values": {"conductivity_W_per_m_K": 2.0, "conductivity_by_axis_W_per_m_K": {"a": 2.0, "b": 2.0, "c": 2.0}, "isotopically_pure_conductivity_W_per_m_K": 2.0, "conductivity_in_100_nm_grains_W_per_m_K": 1.6, "lattice_thermal_diffusivity_mm2_per_s": 1.3, "isochoric_heat_capacity_MJ_per_m3_K": 1.54, "heat_carriers": {"median_free_path_nm": 6.5, "median_speed_km_per_s": 2.0, "median_lifetime_ps": 4.1, "percent_of_heat_capacity_that_carries_half_the_heat": 2.2}, "frequency_below_which_heat_is_carried_cm-1": {"50%": 50, "90%": 204}, "percent_of_heat_by_frequency_cm-1": {"0 to 50": 50, "50 to 100": 27, "100 to 150": 8, "150 to 200": 4, "200 to 250": 1, "250 to 300": 4, "300 to 350": 5}, "percent_of_heat_by_branch": {"1": 19, "2": 19, "3": 9, "4": 2, "5": 3, "6": 2, "7 to 60": 46}, "modes_that_carry_the_most_heat": [{"branch": 2, "at": "q = (1/9, 0, 0)", "equivalent_wavevectors": 2, "frequency_cm-1": 15, "speed_km_per_s": 2.8, "lifetime_ps": 98, "percent_of_heat": 3.0}, {"branch": 1, "at": "q = (0, 0, 1/9)", "equivalent_wavevectors": 2, "frequency_cm-1": 14, "speed_km_per_s": 2.7, "lifetime_ps": 95, "percent_of_heat": 2.8}, {"branch": 1, "at": "q = (1/9, 1/5, 1/9)", "equivalent_wavevectors": 8, "frequency_cm-1": 26, "speed_km_per_s": 2.4, "lifetime_ps": 31, "percent_of_heat": 2.6}, {"branch": 2, "at": "q = (1/9, 0, 1/9)", "equivalent_wavevectors": 4, "frequency_cm-1": 20, "speed_km_per_s": 2.6, "lifetime_ps": 47, "percent_of_heat": 2.3}, {"branch": 1, "at": "q = (0, 1/5, 0)", "equivalent_wavevectors": 2, "frequency_cm-1": 18, "speed_km_per_s": 2.7, "lifetime_ps": 58, "percent_of_heat": 2.2}, {"branch": 2, "at": "q = (0, 1/5, 0)", "equivalent_wavevectors": 2, "frequency_cm-1": 19, "speed_km_per_s": 2.7, "lifetime_ps": 56, "percent_of_heat": 2.1}, {"branch": 1, "at": "q = (1/9, 0, 1/9)", "equivalent_wavevectors": 4, "frequency_cm-1": 19, "speed_km_per_s": 2.5, "lifetime_ps": 50, "percent_of_heat": 2.1}, {"branch": 3, "at": "q = (1/9, 0, 0)", "equivalent_wavevectors": 2, "frequency_cm-1": 23, "speed_km_per_s": 4.2, "lifetime_ps": 30, "percent_of_heat": 2.1}], "heat_capacity_weighted_anharmonic_linewidth_percent_of_frequency": 2.7, "cubic_forces_at_classical_thermal_displacements_percent_of_harmonic": 17, "four_phonon_percent_of_heat_carrying_phonons_scattering": 13, "tunnelling_percent_of_conductivity": 15}, "structure": {"cell": {"a": 7.109, "b": 10.06, "c": 7.109}, "sites": [["Sr", "4c", 0.0073, 0.25, 0.0575], ["Sr", "8d", 0.2234, 0.0298, 0.7231], ["Ge", "4c", 0.4804, 0.25, -0.0045], ["O", "4a", 0, 0, 0]], "relaxed_in": "r²SCAN+rVV10", "starting_structure": "a measured one from the Crystallography Open Database"}, "ground_state": {"method": "r²SCAN+rVV10", "program": "dft", "energy_above_hull_meV_per_atom": 0, "magnetic_order": "none"}, "notes_on_the_results": {"notes": ["The conductivity would be 15% higher without four-phonon scattering, and 1% lower in the relaxation-time approximation.", "Our own correction for the longest sound waves, which phono3py's mesh samples poorly, gives 11% of the conductivity.", "A separate calculation of its harmonic spectrum, by frozen waves, found no imaginary mode at its own wavevectors.", "The remaining notes are on the crystal's structure and ground state.", "At its size, the gap in r²SCAN+rVV10 is typically 20 to 40% too narrow, by our tests, and can be under half the real one."]}, "run_times": {"this_property": ["Drawing of randomly displaced supercells: 2 s on 4 vCPUs (Intel Xeon).", "r²SCAN+rVV10 single point, 74 runs: from 10 s (60 atoms, 4 k-points) to 95 s (100 atoms, 12 k-points) on 16 vCPUs, summing to 35 min.", "r²SCAN DFPT permittivity and Born charges with their ground state (20 atoms, 72 k-points, 576-point k-mesh for the density and further k-points of its own for the field's response): 2.1 min on 32 vCPUs (AMD EPYC).", "phono3py and FourPhonon, phonon Boltzmann transport with three-phonon scattering and randomly sampled four-phonon processes, after a fit of force constants to given forces (20 atoms, 405 three-phonon q-points): 4.4 min on 16 vCPUs (AMD EPYC).", "Together these used 12 vCPU-hours."]}}